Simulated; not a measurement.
{"formula": "In2Te2S", "space_group": "I4_1md", "property": "spin–orbit splittings at the band edges", "method": {"name": "r²SCAN with spin–orbit coupling", "program": "dft", "known_error": "In our tests on 11 semiconductors with no atom heavier than tellurium, r²SCAN's split-off energies were typically 5% under the measured ones (in Carrier and Wei, arXiv:cond-mat/0403409), while its gaps are usually too narrow, and its spin splittings have had only one test against measurement (Sakano et al., arXiv:1205.3005)."}, "notes": ["The bands, and so the gap, were made self-consistent with spin–orbit coupling, with no atom moved.", "Coordinates of k are in the reciprocal axes of the conventional cell.", "The remaining notes are on the crystal's structure and ground state.", "The gap in r²SCAN+rVV10 is typically 20 to 30% too narrow, by our tests."], "values": {"r²SCAN_gap_without_the_coupling_eV": 1.53, "r²SCAN_gap_with_the_coupling_eV": 1.44, "valence_top_at": "Γ", "conduction_bottom_at": "near k = (0.02, 0, 0)", "valence_spin_splitting_meV": 0, "valence_spin_splitting_coefficient_α_eV_Å": 0.07, "conduction_spin_splitting_meV": 18, "conduction_spin_splitting_coefficient_α_eV_Å": 0.53}, "structure": {"cell": {"a": 7.837, "c": 12.942}, "sites": [["In", "8b", 0, 0.2445, 0], ["Te", "8b", 0, 0.2363, 0.2163], ["S", "4a", 0, 0, 0.6443]], "relaxed_in": "r²SCAN+rVV10", "starting_structure": "a calculated one from the Alexandria database"}, "ground_state": {"method": "r²SCAN+rVV10", "program": "dft", "energy_above_hull_meV_per_atom": 126, "magnetic_order": "none"}, "notes_on_the_results": {"notes": ["Without the coupling, neither edge is a threefold level that lies clear of the other bands, so no split-off energy is given.", "Spins at the valence edge: the band's two branches lie within 1 meV of each other. Near Γ they part by 2αk, with a linear coefficient α of 0.07 eV Å across [0 0 1] and next to nothing along it. The two branches carry next to no spin.", "Spins at the conduction edge: the band's two branches lie 18 meV apart. The edge lies 0.017 Å⁻¹ from Γ, where time reversal makes them meet, and 4.0 meV lower than the band there. Near Γ they part by 2αk, with a linear coefficient α of 0.53 eV Å across [0 0 1] and next to nothing along it. The spins circle round the point at right angles to k, in Rashba's pattern. Their component along any one axis makes up at most 50% of their squared length, with each direction of k weighted by its splitting squared. Rashba's pattern makes up 100% of the spins' squared length, with the same weights.", "The remaining notes are on the crystal's structure and ground state.", "Another structure of this formula, one from Alexandria in space group C2/m, lies 61 meV per atom below the crystal."]}, "run_times": {"this_property": ["r²SCAN single point, 2 runs (10 atoms): 10 s (3×3×3 k-mesh) and 19 s (5×5×5 k-mesh) on 4 vCPUs (AMD EPYC).", "r²SCAN single point with band energies, 2 runs (10 atoms, 3×3×3 k-mesh): 11 s (bands at 3 k-points) and 18 s (bands at 21 k-points) on 4 vCPUs (AMD EPYC).", "r²SCAN+SOC single point with band energies (10 atoms, 3×3×3 k-mesh, with a search for the band edges over many further k-points): 42 s on 16 vCPUs (AMD EPYC).", "Together these used 15 vCPU-minutes."]}}